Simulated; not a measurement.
{"formula": "Ag2GaTeSe4", "space_group": "P1", "property": "electric field gradients and quadrupole couplings", "method": {"name": "r²SCAN+rVV10", "program": "dft", "known_error": "In our tests on 74 crystals, 83 quadrupole couplings of various elements lay typically 10% from the measured ones, and within 25% four times in five, though small ones can be far off."}, "notes": ["The gradients are for atoms at rest. Vzz is the tensor's principal value of largest size. A coupling is the size of eQVzz/h, for the isotope's tabulated quadrupole moment Q (Stone, IAEA, INDC(NDS)-0833, 2021). A site's number counts its element's sites in the structure's order.", "Spin–orbit coupling is left out, which can move the gradients at and beside Te. In our tests it moved some heavy elements' by next to nothing, and Bi's in Bi₂Se₃ by over half."], "caution": "Some of these results are doubtful; see the notes after them.", "values": {"sites": {"Ag1": {"Vzz_1e21_V_per_m2": 5.6, "asymmetry": 0.71}, "Ag2": {"Vzz_1e21_V_per_m2": -9.11, "asymmetry": 0.95}, "Ga": {"Vzz_1e21_V_per_m2": 1.71, "asymmetry": 0.42, "Vzz_axis": "at 81° to its shortest bond (to Se)", "isotope": "69Ga", "quadrupole_coupling_size_MHz": 7.06, "highest_NQR_line_MHz": 3.63}, "Te": {"Vzz_1e21_V_per_m2": -68.1, "asymmetry": 0.19}, "Se1": {"Vzz_1e21_V_per_m2": 8.78, "asymmetry": 0.36}, "Se2": {"Vzz_1e21_V_per_m2": 33.1, "asymmetry": 0.74}, "Se3": {"Vzz_1e21_V_per_m2": -9.25, "asymmetry": 0.64}, "Se4": {"Vzz_1e21_V_per_m2": 12.5, "asymmetry": 0.52}}}, "structure": {"cell": {"a": 5.645, "b": 6.28, "c": 6.724, "alpha": 109.02, "beta": 109.3, "gamma": 97.01}, "sites": [["Ag", "1a", 0, 0, 0], ["Ag", "1a", 0.0691, 0.778, 0.5781], ["Ga", "1a", 0.6736, 0.2656, 0.5695], ["Te", "1a", 0.6459, 0.503, 0.1189], ["Se", "1a", 0.0475, 0.5747, 0.848], ["Se", "1a", 0.3547, 0.3948, 0.3183], ["Se", "1a", 0.5438, 0.0675, 0.785], ["Se", "1a", 0.8454, -0.0024, 0.3434]], "relaxed_in": "r²SCAN+rVV10", "starting_structure": "a calculated one from the Alexandria database"}, "ground_state": {"method": "r²SCAN+rVV10", "program": "dft", "energy_above_hull_meV_per_atom": 112, "magnetic_order": "none"}, "notes_on_the_results": {"notes": ["By Löwdin's projections, Ga's p orbital along the axis of Vzz holds 0.58 electrons, and the two across it 0.60 each on average. These counts move charge from anions to cations, so they compare only between sites with like neighbours, and to about 0.03 electron. In our tests an imbalance of under 0.2 electron followed the gradient poorly.", "At Ag1, Ag2, Te, Se1, Se2, Se3 and Se4, a coarser mesh of k-points may change the gradient by up to a quarter, or by 0.04 × 10²¹ V/m² where it is small.", "Where the asymmetry is near 1, Vzz's sign and axis say little."]}, "run_times": {"this_property": ["r²SCAN+rVV10 single point with electric field gradients, 2 runs (8 atoms): 47 s (990 k-points) and 2.9 min (2,145 k-points) on 16 vCPUs.", "r²SCAN+rVV10 single point (8 atoms, 448 k-points): 69 s on 16 vCPUs (Intel Xeon).", "Together these used 78 vCPU-minutes."]}}